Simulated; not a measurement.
{"formula": "InSe", "space_group": "P6_3/mmc", "property": "point defect", "of": {"defect": "P on Se's site"}, "method": {"name": "DD-RSH-CAM supercell at one k-point, with the atoms held where r²SCAN+rVV10 left them after a search in PBEsol, and corrected for its size", "program": "VASP 6.6.1, with our DFT code for the band gap and the permittivities, and pydefect 0.10.1 for the correction", "known_error": "Four deep acceptors' levels were 0.4 to 1.2 eV deeper than measured."}, "notes": ["Charges from +1 to −1 were calculated, in a supercell of 56 atoms whose images lie 10.6 Å apart. There, at one mean-value k-point, away from Γ, VASP relaxed seven defect structures with PBEsol, and then, with r²SCAN+rVV10, the best at each charge that the defect held. A relaxation stops, often at its first step in the second functional, once it is predicted to gain under 4 meV more in the first or 8 meV in the second, and that gain is counted. One that runs out of steps may have up to 50 meV left. The size correction (after Kumagai and Oba) uses a static permittivity of 7.4 to 10.5 by axis.", "Only the nearest neighbours are listed, so longer bonds may be left out."], "caution": "The crystal's structure or ground state is in some doubt; see the notes after the results.", "values": {"host_band_gap_eV": 1.54, "stable_charges": [0, -1], "transition_levels": [{"charges": "0/-1", "above_valence_band_eV": 0.49, "below_conduction_band_eV": 1.05}]}, "structure": {"cell": {"a": 4.017, "c": 16.931}, "sites": [["In", "4f", "1/3", "2/3", 0.1677], ["Se", "4f", "1/3", "2/3", 0.5928]], "relaxed_in": "r²SCAN+rVV10", "starting_structure": "a calculated one from the Materials Project"}, "ground_state": {"method": "r²SCAN+rVV10", "program": "our DFT code", "energy_above_hull_meV_per_atom": 0, "magnetic_order": "none"}, "notes_on_the_results": {"notes": ["VASP then ran DD-RSH-CAM on three of the defect's structures and on the perfect cell, with the atoms held. Those are the states that were stable in r²SCAN or might become so, and the hybrid hasn't tested any other charge. The valence-band top is the perfect cell's highest level, moved by r²SCAN's step from its k-point to the true top, and the gap of 1.5 eV is DD-RSH-CAM's by our DFT code. DD-RSH-CAM's share of exact exchange falls from 100% at short range to 14% at long range, which is the inverse of the crystal's electronic permittivity, and is half way between at 0.4 Å.", "As the Fermi level rises through the gap, the defect's charge goes from 0 to −1. (0/−1) lies 0.49 eV above the valence-band top and 1.05 eV below the conduction-band bottom. No positive state was found to be stable in the gap (though the crossing (+1/0) lies only 0.24 eV inside the valence band).", "Counting from the valence-band top, the study from r²SCAN+rVV10's energies, in HSE06's gap of 1.2 eV, has (0/−1) at 0.23 eV. That puts (0/−1) 0.97 eV below HSE06's conduction-band bottom.", "At a charge of −1, it has 3 In at 2.52 Å, where Se had 3 In at 2.64 Å. At a charge of 0, with one unpaired electron and 46% of the atoms' spin on one P, it has 3 In at 2.51 Å, where Se had 3 In at 2.64 Å.", "The remaining notes are on the crystal's structure and ground state.", "At its size, the gap in r²SCAN+rVV10 is typically 20 to 40% too narrow, by our tests, and can be under half the real one."]}, "run_times": {"this_property": ["Our DFT code, r²SCAN DFPT permittivity and Born charges with their ground state (8 atoms, 128 k-points, 128-point k-mesh for the density and further k-points of its own for the field's response): 72 s on 4 vCPUs (Intel Xeon 6975P-C).", "Our DFT code, RPA@r²SCAN dielectric matrix at one q-point with its ground state (8 atoms, 4 k-points, 987 empty bands, 150 eV screening cutoff): 14 s on 16 vCPUs (AMD EPYC).", "Our DFT code, DD-RSH-CAM single point (8 atoms, 98 k-points): 46 s on 16 vCPUs (AMD EPYC).", "Our DFT code, r²SCAN single point, 2 runs (8 atoms): 5 s (72 k-points) and 9 s (243 k-points) on 4 vCPUs (Intel Xeon 6975P-C).", "Our DFT code, r²SCAN single point with band energies, 3 runs (8 atoms): from 6 s (98 k-points, bands at 4 k-points) to 9 s (128 k-points, bands at 78 k-points) on 4 vCPUs, summing to 23 s.", "Our DFT code, HSE06 single point (8 atoms, 98 k-points): 26 s on 16 vCPUs (AMD EPYC).", "Our DFT code, r²SCAN DFPT Γ-point phonons, permittivity and Born charges with their ground state (8 atoms, 128 k-points, 128-point k-mesh for the density and further k-points of its own for the field's response): 24 s on 16 vCPUs (AMD EPYC).", "pydefect, finite-size charge corrections, 8 runs: 2 to 3 s each on 4 vCPUs (AMD EPYC), summing to 18 s.", "Its runs, timed or not, include those on the perfect crystal, and the semilocal search for the defect's structures."]}}